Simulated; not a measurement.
{"formula": "CdIn2O4", "space_group": "Fd-3m", "property": "the band gap in the modified Becke–Johnson potential, a semilocal stand-in for a hybrid", "method": {"name": "the mBJ potential, starting from the crystal as relaxed in r²SCAN", "program": "VASP 6.6.1", "run_in": "mBJ", "in_general": "Tran and Blaha's potential (2009) is made for gaps. It is self-consistent on the ground state's structure and magnetic order, without spin–orbit coupling. In our tests against measured gaps, it erred by 0.2 eV without bias for 29 common s–p semiconductors, where r²SCAN was 0.55 too low. mBJ averaged 0.7 too low for wide-gap insulators, 0.4 for empty d shells and 1.3 for copper(I). Open d shells can be far off. VASP gives the potential and its levels, and our own scripts find the band edges.", "caveats": ["The authors of mBJ fitted its two parameters to the measured band gaps of 23 solids, and this crystal may have been among them.", "It is calculated as a normal spinel, with all the Cd on the tetrahedral sites. Real samples can be partly inverted."]}, "values": {"band_gap_in_mBJ_in_eV": 3.03, "excess_of_the_least_direct_gap_over_the_band_gap_in_mBJ_in_eV": 0.04}, "structure": {"origin_choice": 2, "cell": {"a": 9.201}, "sites": [["Cd", "8a", 0.125, 0.125, 0.125], ["In", "16d", 0.5, 0.5, 0.5], ["O", "32e", 0.2631, 0.2631, 0.2631]], "relaxed_in": "r²SCAN", "starting_structure": "a measured one from the Crystallography Open Database"}, "notes_on_the_results": {"notes": ["Band gap in mBJ, by VASP, on the structure that r²SCAN gave: 3.03 eV, indirect, from a point near k = (0.62, 0.62, 0.05) to Γ. The least direct gap is 3.06 eV, at Γ. Here k is in the reciprocal axes of the conventional cell.", "The potential's strength c, which follows from the cell's mean of |∇ρ|/ρ, is 1.41. Becke and Johnson's own potential has c = 1.", "Band gap in r²SCAN itself, by our DFT code in the ground state: 1.57 eV, indirect, from L to Γ."]}, "run_times": {"this_calculation": ["VASP, mBJ ground state and band-edge search (14 atoms, 4×4×4 k-mesh): 3.4 min on 16 vCPUs (AMD EPYC)."]}}